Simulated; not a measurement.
{"series": "water at one passivated site (at H113, a dangling bond on Si, backed by two Si and one O) in a stack of HfO₂ on Si(001), by the passivant", "what_changes": "the passivant", "about": "These values are gathered from the members' own records, and the series may have further members that aren't given here. A pair of members is compared in the methods that have both. The methods disagree on it if two put it in opposite orders, each by more than any stated margin, and it's otherwise too close to tell if one is within that margin. Signs are counted likewise. A percentage is null where the mean size is within the margin. Agreement between methods doesn't show that they're right.", "quantities": [{"quantity": "the barrier from the start, in eV", "methods_and_checks": [{"for": ["F"], "about": "Plane-wave PAW DFT, with waves that fade out about a cutoff of 510 eV and end at 561, the one k-point (¼, ¼, ¼) and 0.01 eV of Gaussian smearing. A learned potential proposed each route, and r²SCAN and HSE06 each relaxed its ends and its elastic band, unless a member's note says otherwise. The other hybrids are single points on HSE06's path, and the other functionals on r²SCAN's. Each member has its own lowest route, so the partner atoms can differ, as well as what the series changes. A route has a start and an end. Each is this route's own local minimum, with the reactants or the products side by side, and their lowest form can lie well under it. A site alone was relaxed once from the clean stack's structure, with no search for lower forms. Against 10 measured activation energies of H₂'s reaction with dangling bonds and of the H's loss, with zero-point terms, HSE06 was 0.35 eV off on average (16% of their size). That missed our marks, but beat predicting no change between like cases. The others' mean misses were: HISS 0.36 eV (17%), r²SCAN 0.39 eV (18%). At the Si and Ge of a channel, its barriers counted from H₂ in the gas were on average 0.33 eV too low (21%), and its energies to free an H atom 0.48 eV too high (18%). Some of the measured barriers count from H₂ dissolved in the oxide, which could move that first error by 0.1 eV (6%) either way. Those are all in Si, SiGe, SiC or SiO₂, and no other material's, passivant's or step's energy was checked."}, {"for": ["H"], "about": "Plane-wave PAW DFT, with waves that fade out about a cutoff of 510 eV and end at 561, the one k-point (¼, ¼, ¼) and 0.01 eV of Gaussian smearing. A learned potential proposed each route, and r²SCAN and HSE06 each relaxed its ends and its elastic band, unless a member's note says otherwise. The other hybrids are single points on HSE06's path, and the other functionals on r²SCAN's. Each member has its own lowest route, so the partner atoms can differ, as well as what the series changes. A route has a start and an end. Each is this route's own local minimum, with the reactants or the products side by side, and their lowest form can lie well under it. Against 10 measured activation energies of H₂'s reaction with dangling bonds and of the H's loss, with zero-point terms, HSE06 was 0.35 eV off on average (16% of their size). That missed our marks, but beat predicting no change between like cases. The others' mean misses were: HISS 0.36 eV (17%), r²SCAN 0.39 eV (18%). At the Si and Ge of a channel, its barriers counted from H₂ in the gas were on average 0.33 eV too low (21%), and its energies to free an H atom 0.48 eV too high (18%). Some of the measured barriers count from H₂ dissolved in the oxide, which could move that first error by 0.1 eV (6%) either way. Those are all in Si, SiGe, SiC or SiO₂, and no other material's, passivant's or step's energy was checked."}], "members": [{"member": "F", "note": "In HSE06 and r²SCAN the program warned that an end may lie above its minimum, which would make the barrier from it too low. In HSE06 the path from the end has to climb at least 0.51 eV out of a well past the top, which is more than its barrier. So no rate is given that way. In HSE06 the path passes a well of at least 0.51 eV, so it is more than one step, and only one of its tops was climbed. In r²SCAN the path passes a well of at least 0.20 eV, so it is more than one step, and only one of its tops was climbed.", "HSE06": 0.74, "HISS": 0.83, "r²SCAN": 0.73, "r²SCAN+rVV10": 0.69, "RPBE": 0.57}, {"member": "H", "note": "The two functionals' paths differ, so only the values on HSE06's are given here. In r²SCAN the path passes a well of at least 0.24 eV, so it is more than one step, and only one of its tops was climbed. In r²SCAN another route's start, with the reactants placed otherwise, lies 0.55 eV under this one's, so the barrier from there is that much higher. The two paths differ in whether Hf163–O239, O114–Hf163 and Hf163–O195 change, so some of the functionals' spread may come from that. HSE06's start relaxed to another structure than r²SCAN's, with an atom over 0.7 Å away, so their reaction energies and the barriers from there can't be compared.", "HSE06": 1.57, "HISS": 1.67}], "agreement": {"margin": 0.05, "all methods": {"on_each_member's_sign": {"agree": 2, "disagree": 0}, "on_each_pair's_order": {"agree": 1, "disagree": 0}}, "HISS against HSE06": {"on_each_member's_sign": {"agree": 2, "disagree": 0}, "on_each_pair's_order": {"agree": 1, "disagree": 0}, "mean_difference": 0.095, "mean_absolute_difference_as_percent_of_the_mean_size": 8.2, "mean_absolute_difference_in_changes_between_members_as_percent_of_their_mean_size": 1.2}}}, {"quantity": "the reverse barrier, in eV", "methods_and_checks": [{"for": ["F"], "about": "Plane-wave PAW DFT, with waves that fade out about a cutoff of 510 eV and end at 561, the one k-point (¼, ¼, ¼) and 0.01 eV of Gaussian smearing. A learned potential proposed each route, and r²SCAN and HSE06 each relaxed its ends and its elastic band, unless a member's note says otherwise. The other hybrids are single points on HSE06's path, and the other functionals on r²SCAN's. Each member has its own lowest route, so the partner atoms can differ, as well as what the series changes. A route has a start and an end. Each is this route's own local minimum, with the reactants or the products side by side, and their lowest form can lie well under it. A site alone was relaxed once from the clean stack's structure, with no search for lower forms. Against 10 measured activation energies of H₂'s reaction with dangling bonds and of the H's loss, with zero-point terms, HSE06 was 0.35 eV off on average (16% of their size). That missed our marks, but beat predicting no change between like cases. The others' mean misses were: HISS 0.36 eV (17%), r²SCAN 0.39 eV (18%). At the Si and Ge of a channel, its barriers counted from H₂ in the gas were on average 0.33 eV too low (21%), and its energies to free an H atom 0.48 eV too high (18%). Some of the measured barriers count from H₂ dissolved in the oxide, which could move that first error by 0.1 eV (6%) either way. Those are all in Si, SiGe, SiC or SiO₂, and no other material's, passivant's or step's energy was checked."}, {"for": ["H"], "about": "Plane-wave PAW DFT, with waves that fade out about a cutoff of 510 eV and end at 561, the one k-point (¼, ¼, ¼) and 0.01 eV of Gaussian smearing. A learned potential proposed each route, and r²SCAN and HSE06 each relaxed its ends and its elastic band, unless a member's note says otherwise. The other hybrids are single points on HSE06's path, and the other functionals on r²SCAN's. Each member has its own lowest route, so the partner atoms can differ, as well as what the series changes. A route has a start and an end. Each is this route's own local minimum, with the reactants or the products side by side, and their lowest form can lie well under it. Against 10 measured activation energies of H₂'s reaction with dangling bonds and of the H's loss, with zero-point terms, HSE06 was 0.35 eV off on average (16% of their size). That missed our marks, but beat predicting no change between like cases. The others' mean misses were: HISS 0.36 eV (17%), r²SCAN 0.39 eV (18%). At the Si and Ge of a channel, its barriers counted from H₂ in the gas were on average 0.33 eV too low (21%), and its energies to free an H atom 0.48 eV too high (18%). Some of the measured barriers count from H₂ dissolved in the oxide, which could move that first error by 0.1 eV (6%) either way. Those are all in Si, SiGe, SiC or SiO₂, and no other material's, passivant's or step's energy was checked."}], "members": [{"member": "F", "note": "In HSE06 and r²SCAN the program warned that an end may lie above its minimum, which would make the barrier from it too low. In HSE06 the path from the end has to climb at least 0.51 eV out of a well past the top, which is more than its barrier. So no rate is given that way. In HSE06 the path passes a well of at least 0.51 eV, so it is more than one step, and only one of its tops was climbed. In r²SCAN the path passes a well of at least 0.20 eV, so it is more than one step, and only one of its tops was climbed.", "HSE06": 0.06, "HISS": 0.05, "r²SCAN": 0.05, "r²SCAN+rVV10": 0.05, "RPBE": 0.06}, {"member": "H", "note": "In r²SCAN the path passes a well of at least 0.24 eV, so it is more than one step, and only one of its tops was climbed. In r²SCAN another route's start, with the reactants placed otherwise, lies 0.55 eV under this one's, so the barrier from there is that much higher. The two paths differ in whether Hf163–O239, O114–Hf163 and Hf163–O195 change, so some of the functionals' spread may come from that. HSE06's start relaxed to another structure than r²SCAN's, with an atom over 0.7 Å away, so their reaction energies and the barriers from there can't be compared.", "HSE06": 2.06, "HISS": 2.16, "r²SCAN": 2.08, "r²SCAN+rVV10": 2.05, "RPBE": 2.09}], "agreement": {"margin": 0.05, "all methods": {"on_each_member's_sign": {"agree": 1, "disagree": 0, "too_close_to_tell": 1}, "on_each_pair's_order": {"agree": 1, "disagree": 0}}, "HISS against HSE06": {"on_each_member's_sign": {"agree": 1, "disagree": 0, "too_close_to_tell": 1}, "on_each_pair's_order": {"agree": 1, "disagree": 0}, "mean_difference": 0.045, "mean_absolute_difference_as_percent_of_the_mean_size": 5.2, "mean_absolute_difference_in_changes_between_members_as_percent_of_their_mean_size": 5.5}, "r²SCAN against HSE06": {"on_each_member's_sign": {"agree": 1, "disagree": 0, "too_close_to_tell": 1}, "on_each_pair's_order": {"agree": 1, "disagree": 0}, "mean_difference": 0.005, "mean_absolute_difference_as_percent_of_the_mean_size": 1.4, "mean_absolute_difference_in_changes_between_members_as_percent_of_their_mean_size": 1.5}, "r²SCAN+rVV10 against HSE06": {"on_each_member's_sign": {"agree": 1, "disagree": 0, "too_close_to_tell": 1}, "on_each_pair's_order": {"agree": 1, "disagree": 0}, "mean_difference": -0.01, "mean_absolute_difference_as_percent_of_the_mean_size": 0.9, "mean_absolute_difference_in_changes_between_members_as_percent_of_their_mean_size": 0.0}, "RPBE against HSE06": {"on_each_member's_sign": {"agree": 2, "disagree": 0}, "on_each_pair's_order": {"agree": 1, "disagree": 0}, "mean_difference": 0.015, "mean_absolute_difference_as_percent_of_the_mean_size": 1.4, "mean_absolute_difference_in_changes_between_members_as_percent_of_their_mean_size": 1.5}}}, {"quantity": "the reaction energy, in eV", "methods_and_checks": [{"for": ["F"], "about": "Plane-wave PAW DFT, with waves that fade out about a cutoff of 510 eV and end at 561, the one k-point (¼, ¼, ¼) and 0.01 eV of Gaussian smearing. A learned potential proposed each route, and r²SCAN and HSE06 each relaxed its ends and its elastic band, unless a member's note says otherwise. The other hybrids are single points on HSE06's path, and the other functionals on r²SCAN's. Each member has its own lowest route, so the partner atoms can differ, as well as what the series changes. A route has a start and an end. Each is this route's own local minimum, with the reactants or the products side by side, and their lowest form can lie well under it. A site alone was relaxed once from the clean stack's structure, with no search for lower forms. Against 10 measured activation energies of H₂'s reaction with dangling bonds and of the H's loss, with zero-point terms, HSE06 was 0.35 eV off on average (16% of their size). That missed our marks, but beat predicting no change between like cases. The others' mean misses were: HISS 0.36 eV (17%), r²SCAN 0.39 eV (18%). At the Si and Ge of a channel, its barriers counted from H₂ in the gas were on average 0.33 eV too low (21%), and its energies to free an H atom 0.48 eV too high (18%). Some of the measured barriers count from H₂ dissolved in the oxide, which could move that first error by 0.1 eV (6%) either way. Those are all in Si, SiGe, SiC or SiO₂, and no other material's, passivant's or step's energy was checked."}, {"for": ["H"], "about": "Plane-wave PAW DFT, with waves that fade out about a cutoff of 510 eV and end at 561, the one k-point (¼, ¼, ¼) and 0.01 eV of Gaussian smearing. A learned potential proposed each route, and r²SCAN and HSE06 each relaxed its ends and its elastic band, unless a member's note says otherwise. The other hybrids are single points on HSE06's path, and the other functionals on r²SCAN's. Each member has its own lowest route, so the partner atoms can differ, as well as what the series changes. A route has a start and an end. Each is this route's own local minimum, with the reactants or the products side by side, and their lowest form can lie well under it. Against 10 measured activation energies of H₂'s reaction with dangling bonds and of the H's loss, with zero-point terms, HSE06 was 0.35 eV off on average (16% of their size). That missed our marks, but beat predicting no change between like cases. The others' mean misses were: HISS 0.36 eV (17%), r²SCAN 0.39 eV (18%). At the Si and Ge of a channel, its barriers counted from H₂ in the gas were on average 0.33 eV too low (21%), and its energies to free an H atom 0.48 eV too high (18%). Some of the measured barriers count from H₂ dissolved in the oxide, which could move that first error by 0.1 eV (6%) either way. Those are all in Si, SiGe, SiC or SiO₂, and no other material's, passivant's or step's energy was checked."}], "members": [{"member": "F", "note": "In HSE06 and r²SCAN the program warned that an end may lie above its minimum, which would make the barrier from it too low. In HSE06 the path from the end has to climb at least 0.51 eV out of a well past the top, which is more than its barrier. So no rate is given that way. In HSE06 the path passes a well of at least 0.51 eV, so it is more than one step, and only one of its tops was climbed. In r²SCAN the path passes a well of at least 0.20 eV, so it is more than one step, and only one of its tops was climbed.", "HSE06": 0.68, "HISS": 0.78, "r²SCAN": 0.67, "r²SCAN+rVV10": 0.64, "RPBE": 0.5}, {"member": "H", "note": "The two functionals' paths differ, so only the values on HSE06's are given here. In r²SCAN the path passes a well of at least 0.24 eV, so it is more than one step, and only one of its tops was climbed. In r²SCAN another route's start, with the reactants placed otherwise, lies 0.55 eV under this one's, so the barrier from there is that much higher. The two paths differ in whether Hf163–O239, O114–Hf163 and Hf163–O195 change, so some of the functionals' spread may come from that. HSE06's start relaxed to another structure than r²SCAN's, with an atom over 0.7 Å away, so their reaction energies and the barriers from there can't be compared.", "HSE06": -0.49, "HISS": -0.5}], "agreement": {"margin": 0.05, "all methods": {"on_each_member's_sign": {"agree": 2, "disagree": 0}, "on_each_pair's_order": {"agree": 1, "disagree": 0}}, "HISS against HSE06": {"on_each_member's_sign": {"agree": 2, "disagree": 0}, "on_each_pair's_order": {"agree": 1, "disagree": 0}, "mean_difference": 0.045, "mean_absolute_difference_as_percent_of_the_mean_size": 9.4, "mean_absolute_difference_in_changes_between_members_as_percent_of_their_mean_size": 9.4}}}, {"quantity": "the top's height over the separated reactants, with the site neutral, any molecule in the gas and any carrier at the band edge of Si, in eV", "methods_and_checks": [{"for": ["F"], "about": "Plane-wave PAW DFT, with waves that fade out about a cutoff of 510 eV and end at 561, the one k-point (¼, ¼, ¼) and 0.01 eV of Gaussian smearing. A learned potential proposed each route, and r²SCAN and HSE06 each relaxed its ends and its elastic band, unless a member's note says otherwise. The other hybrids are single points on HSE06's path, and the other functionals on r²SCAN's. Each member has its own lowest route, so the partner atoms can differ, as well as what the series changes. A route has a start and an end. Each is this route's own local minimum, with the reactants or the products side by side, and their lowest form can lie well under it. A site alone was relaxed once from the clean stack's structure, with no search for lower forms. Against 10 measured activation energies of H₂'s reaction with dangling bonds and of the H's loss, with zero-point terms, HSE06 was 0.35 eV off on average (16% of their size). That missed our marks, but beat predicting no change between like cases. The others' mean misses were: HISS 0.36 eV (17%), r²SCAN 0.39 eV (18%). At the Si and Ge of a channel, its barriers counted from H₂ in the gas were on average 0.33 eV too low (21%), and its energies to free an H atom 0.48 eV too high (18%). Some of the measured barriers count from H₂ dissolved in the oxide, which could move that first error by 0.1 eV (6%) either way. Those are all in Si, SiGe, SiC or SiO₂, and no other material's, passivant's or step's energy was checked."}, {"for": ["H"], "about": "Plane-wave PAW DFT, with waves that fade out about a cutoff of 510 eV and end at 561, the one k-point (¼, ¼, ¼) and 0.01 eV of Gaussian smearing. A learned potential proposed each route, and r²SCAN and HSE06 each relaxed its ends and its elastic band, unless a member's note says otherwise. The other hybrids are single points on HSE06's path, and the other functionals on r²SCAN's. Each member has its own lowest route, so the partner atoms can differ, as well as what the series changes. A route has a start and an end. Each is this route's own local minimum, with the reactants or the products side by side, and their lowest form can lie well under it. Against 10 measured activation energies of H₂'s reaction with dangling bonds and of the H's loss, with zero-point terms, HSE06 was 0.35 eV off on average (16% of their size). That missed our marks, but beat predicting no change between like cases. The others' mean misses were: HISS 0.36 eV (17%), r²SCAN 0.39 eV (18%). At the Si and Ge of a channel, its barriers counted from H₂ in the gas were on average 0.33 eV too low (21%), and its energies to free an H atom 0.48 eV too high (18%). Some of the measured barriers count from H₂ dissolved in the oxide, which could move that first error by 0.1 eV (6%) either way. Those are all in Si, SiGe, SiC or SiO₂, and no other material's, passivant's or step's energy was checked."}], "members": [{"member": "F", "note": "In HSE06 and r²SCAN the program warned that an end may lie above its minimum, which would make the barrier from it too low. In HSE06 the path from the end has to climb at least 0.51 eV out of a well past the top, which is more than its barrier. So no rate is given that way. In HSE06 the path passes a well of at least 0.51 eV, so it is more than one step, and only one of its tops was climbed. In r²SCAN the path passes a well of at least 0.20 eV, so it is more than one step, and only one of its tops was climbed.", "HSE06": 0.87, "HISS": 0.82, "r²SCAN": 0.65, "r²SCAN+rVV10": 0.4, "RPBE": 1.46}, {"member": "H", "note": "In r²SCAN the path passes a well of at least 0.24 eV, so it is more than one step, and only one of its tops was climbed. In r²SCAN another route's start, with the reactants placed otherwise, lies 0.55 eV under this one's, so the barrier from there is that much higher. The two paths differ in whether Hf163–O239, O114–Hf163 and Hf163–O195 change, so some of the functionals' spread may come from that. HSE06's start relaxed to another structure than r²SCAN's, with an atom over 0.7 Å away, so their reaction energies and the barriers from there can't be compared.", "HSE06": 1.59, "HISS": 1.58, "r²SCAN": 1.32, "r²SCAN+rVV10": 1.06, "RPBE": 2.15}], "agreement": {"margin": 0.05, "all methods": {"on_each_member's_sign": {"agree": 2, "disagree": 0}, "on_each_pair's_order": {"agree": 1, "disagree": 0}}, "HISS against HSE06": {"on_each_member's_sign": {"agree": 2, "disagree": 0}, "on_each_pair's_order": {"agree": 1, "disagree": 0}, "mean_difference": -0.03, "mean_absolute_difference_as_percent_of_the_mean_size": 2.4, "mean_absolute_difference_in_changes_between_members_as_percent_of_their_mean_size": 5.6}, "r²SCAN against HSE06": {"on_each_member's_sign": {"agree": 2, "disagree": 0}, "on_each_pair's_order": {"agree": 1, "disagree": 0}, "mean_difference": -0.245, "mean_absolute_difference_as_percent_of_the_mean_size": 19.9, "mean_absolute_difference_in_changes_between_members_as_percent_of_their_mean_size": 6.9}, "r²SCAN+rVV10 against HSE06": {"on_each_member's_sign": {"agree": 2, "disagree": 0}, "on_each_pair's_order": {"agree": 1, "disagree": 0}, "mean_difference": -0.5, "mean_absolute_difference_as_percent_of_the_mean_size": 40.7, "mean_absolute_difference_in_changes_between_members_as_percent_of_their_mean_size": 8.3}, "RPBE against HSE06": {"on_each_member's_sign": {"agree": 2, "disagree": 0}, "on_each_pair's_order": {"agree": 1, "disagree": 0}, "mean_difference": 0.575, "mean_absolute_difference_as_percent_of_the_mean_size": 46.7, "mean_absolute_difference_in_changes_between_members_as_percent_of_their_mean_size": 4.2}}}]}